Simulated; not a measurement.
{"formula": "Ca2Pt2InGe3", "space_group": "Cm", "property": "plasma frequency and Fermi velocity", "method": {"name": "r²SCAN", "program": "The DFT code and BoltzTraP2 26.3.1", "known_error": "In our tests on 28 metals, its plasma frequencies missed the measured ones by 13% in the median and were mostly too high, most of all in the magnets Fe and FeSn, at 1.7 and 2.6 times the measured."}, "notes": ["BoltzTraP2 interpolated the bands from 2620 irreducible k-points. The sums over the Fermi surface are at 300 K, without spin–orbit coupling. The plasma frequency is Drude's, unscreened. All electrons are taken to have one mean free path λ, which isn't calculated. Correlations that make electrons heavier are left out."], "structure": {"cell": {"a": 10.619, "b": 4.292, "c": 7.013, "beta": 91.43}, "sites": [["Ca", "2a", 0, 0, 0], ["Ca", "2a", 0.1545, 0, 0.5237], ["Pt", "2a", 0.2748, 0, 0.0118], ["Pt", "2a", 0.8698, 0, 0.5434], ["In", "2a", 0.4448, 0, 0.3187], ["Ge", "2a", 0.4331, 0, 0.7242], ["Ge", "2a", 0.7106, 0, 0.8241], ["Ge", "2a", 0.7279, 0, 0.2236]], "relaxed_in": "r²SCAN", "starting_structure": "a calculated one from the Open Quantum Materials Database"}, "values": {"plasma_frequency_eV": 4.47, "rms_fermi_velocity_1e5_m_per_s": 6.55, "resistivity_times_mean_free_path_1e-16_ohm_m2": 17.0, "lowest_plasma_frequency_eV": 4.11, "highest_plasma_frequency_eV": 4.65, "resistivity_times_mean_free_path_along_best_axis_1e-16_ohm_m2": 15.2, "resistivity_times_mean_free_path_along_worst_axis_1e-16_ohm_m2": 20.5}, "ground_state": {"method": "r²SCAN", "program": "dft", "energy_above_hull_meV_per_atom": 65, "magnetic_order": "none"}, "notes_on_the_results": {"notes": ["The plasma frequency is 4.65 eV along b, 4.63 at 16° from c and 4.11 at 16° from the normal to the bc plane, with a root mean square of 4.47. On their own k-mesh, these sums have 0.36 states per eV and atom at the Fermi level.", "The resistivity times λ is 15.2 × 10⁻¹⁶ Ω m² at 13° from c, 16.0 along b and 20.5 at 13° from the normal to the bc plane, with a harmonic mean of 17.0."]}, "run_times": {"this_property": ["r²SCAN single point with band energies, 8 runs (8 atoms, 288 k-points): from 16 s (bands at 148 k-points) to 42 s (bands at 1,310 k-points) on 16 vCPUs (AMD EPYC), summing to 3.7 min.", "BoltzTraP2, band interpolation and Boltzmann transport, 4 runs (8 atoms, 4 bands): from 5 s (148 irreducible k-points) to 36 s (2,620 irreducible k-points) on 4 vCPUs (AMD EPYC), summing to 56 s.", "Together these used 63 vCPU-minutes."]}}